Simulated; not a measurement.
{"formula": "In3NpF7", "space_group": "Cm", "property": "electric field gradients and quadrupole couplings", "method": {"name": "r²SCAN+U (U = 1 eV on Np)", "program": "dft", "known_error": "In our tests on 74 crystals, none a known magnet or with a U, 83 quadrupole couplings lay typically 10% from the measured ones, but small ones can be far off, and in four salts with nearly degenerate d orbitals Fe's Mössbauer splittings were mostly 1.6 to 3 times too large."}, "notes": ["The gradients are for atoms at rest. Vzz is the tensor's principal value of largest size. A coupling is the size of eQVzz/h, for the isotope's tabulated quadrupole moment Q (Stone, IAEA, INDC(NDS)-0833, 2021). A site's number counts its element's sites in the structure's order.", "Spin–orbit coupling is left out, which can move the gradients at and beside In and Np. In our tests it moved some heavy elements' by next to nothing, and Bi's in Bi₂Se₃ by over half.", "The gradients are those of the magnetic state, whose order, uneven filling of the orbitals or slight distortion can give a site a gradient or an asymmetry that the structure's symmetry forbids. Where it makes a site's atoms differ, the largest is given. An NQR line leaves out the hyperfine field of that order, which would split it.", "The remaining notes are on the crystal's structure and ground state.", "The ground state's moments on neptunium are the spins alone, without the orbital moments that spin–orbit coupling brings. The real moments on neptunium, and their order, may be quite different, or they may vanish.", "r²SCAN+U can choose the wrong magnetic order, or give one to a crystal that really has none."], "caution": "The crystal's structure or ground state is in some doubt; see the notes after the results.", "structure": {"cell": {"a": 8.746, "b": 8.039, "c": 7.55, "beta": 118.21}, "sites": [["In", "2a", 0, 0, 0], ["In", "4b", 0.0859, 0.2469, 0.6194], ["Np", "2a", 0.564, 0, 0.1727], ["F", "2a", -0.2133, 0, 0.1176], ["F", "2a", 0.4243, 0, 0.3447], ["F", "2a", 0.7266, 0, 0.7185], ["F", "4b", 0.1856, 0.2901, 0.3762], ["F", "4b", 0.4073, 0.1833, 0.9448]], "relaxed_in": "r²SCAN+U (U = 1 eV on Np)", "starting_structure": "a calculated one from the Alexandria database"}, "values": {"sites": {"In1": {"Vzz_1e21_V_per_m2": -10.1, "asymmetry": 0.07, "Vzz_axis": "at 26° to its shortest bond (to F)", "isotope": "115In", "quadrupole_coupling_size_MHz": 188, "highest_NQR_line_MHz": 31.4}, "In2": {"Vzz_1e21_V_per_m2": -11.4, "asymmetry": 0.48, "Vzz_axis": "at 25° to its shortest bond (to F)", "isotope": "115In", "quadrupole_coupling_size_MHz": 214, "highest_NQR_line_MHz": 34.9}, "Np": {"Vzz_1e21_V_per_m2": null}, "F1": {"Vzz_1e21_V_per_m2": 5.68, "asymmetry": 0.01}, "F2": {"Vzz_1e21_V_per_m2": 2.87, "asymmetry": 0.51}, "F3": {"Vzz_1e21_V_per_m2": -5.41, "asymmetry": 0.28}, "F4": {"Vzz_1e21_V_per_m2": 3.78, "asymmetry": 0.48}, "F5": {"Vzz_1e21_V_per_m2": 3.58, "asymmetry": 0.35}}}, "ground_state": {"method": "r²SCAN+U", "program": "dft", "energy_above_hull_meV_per_atom": 160, "magnetic_order": "ferromagnetic", "kind_of_order_is_decided_in_this_method": false}, "notes_on_the_results": {"notes": ["In 10²¹ V/m², Vzz comes out as +13.6 (asymmetry 0.30) at Np. That isn't given as a value, since the f shell may be partly filled, and this calculation can't be relied on for which of its orbitals are filled.", "By Löwdin's projections, In1's p orbital along the axis of Vzz holds 0.32 electrons, and the two across it 0.21 each on average; In2's p orbital along the axis of Vzz holds 0.33 electrons, and the two across it 0.18 each on average. These counts move charge from anions to cations, so they compare only between sites with like neighbours, and to about 0.03 electron. In our tests an imbalance of under 0.2 electron followed the gradient poorly.", "The remaining notes are on the crystal's structure and ground state.", "The crystal's relaxation moved far from the starting structure.", "The magnetic order is undecided, since the lowest states are too close to rank with confidence.", "The gap depends on the order: in r²SCAN+U and on the same k-points, another state, with opposed spins and no net moment, has a gap that is 0.07 eV wider.", "The electrons with a U may settle in several states, and this is the lowest that a search found in this cell."]}, "run_times": {"this_property": ["r²SCAN+U single point with electric field gradients (11 atoms, 252 k-points, spin-polarised): 77 s on 16 vCPUs (Intel Xeon).", "r²SCAN+U single point (11 atoms, 252 k-points, spin-polarised): 1.7 min on 16 vCPUs (Intel Xeon).", "Together these used 48 vCPU-minutes."]}}